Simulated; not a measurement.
{"formula": "YPtSb", "space_group": "Pnma", "property": "band gap", "method": {"name": "HSE06, without phonons or spin–orbit coupling, but for the values that name the coupling", "program": "dft", "known_error": "In our tests HSE06 closed several narrow gaps, of up to 0.3 eV, and an optical one of 0.75 eV. A zero can also be false where the real crystal has a lower symmetry."}, "caution": "The crystal's structure or ground state is in some doubt; see the notes after the results.", "values": {"band_gap_eV": 0.0, "band_gap_with_spin_orbit_eV": 0.0}, "measured": ["Measured on YPtSb (F-43m): band gap 0.16 eV (high-temperature resistivity)."], "structure": {"cell": {"a": 7.277, "b": 4.497, "c": 8.041}, "sites": [["Y", "4c", -0.0026, 0.25, 0.1893], ["Pt", "4c", 0.2095, 0.25, 0.5829], ["Sb", "4c", 0.3098, 0.25, 0.9029]], "relaxed_in": "r²SCAN", "starting_structure": "a guess, made by putting other elements into a known structure and scaling its cell"}, "ground_state": {"method": "r²SCAN", "program": "dft", "energy_above_hull_meV_per_atom": 158, "band_gap_eV": 0.0, "band_gap_with_spin_orbit_eV": 0.0, "magnetic_order": "none"}, "notes_on_the_results": {"notes": ["The valence and conduction bands overlap, by at least 0.49 eV.", "When HSE06 is made self-consistent with spin–orbit coupling, any gap is still under 0.05 eV.", "The remaining notes are on the crystal's structure and ground state.", "The crystal's relaxation moved far from the starting structure.", "The crystal lies 158 meV per atom above another structure of this formula, a measured one (COD 1537831) in space group F-43m."]}, "run_times": {"this_property": ["HSE06 single point with band energies (12 atoms, 72 k-points, bands at 10 k-points): 88 s on 16 vCPUs (Intel Xeon).", "HSE06+SOC single point with band energies (12 atoms, 72 k-points, bands at 2 k-points): 5.1 min on 32 vCPUs (Intel Xeon).", "Together these used 3.1 vCPU-hours."]}}